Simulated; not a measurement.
{"what": "the Ge 2p and O 1s XPS lines at a defect", "defect": "a dangling bond on Ge, backed by three Ge", "place": "0.6 Å into the Ge from interface 2, the lower (001) face of Ge under HfO₂", "stack": "HfO₂ on Ge(001)", "series": ["XPS lines: the dangling bonds of one stack, in a stack of HfO₂ on Ge(001)"], "model": "The clean cell has 215 atoms and is 11.4 × 11.4 Å in the plane. It repeats 15 Å of Ge and 13 Å of amorphous HfO₂, with no vacuum. The cell is a periodic stack of 15 Å of Ge(001), at its own r²SCAN lattice in the plane, and 13 Å of amorphous HfO₂, of about 10.0 g/cm³. The channel's two faces have 24 Ge–O and 4 Ge–H bonds, and 2 Ge–Ge between their own atoms. The film has just enough oxygen to close every shell. The learned potentials NEP89 and PET-MAD melted the film and cooled it over about 160 ps, with restraints that kept the faces' chosen bonds, the layers and a small dipole, and kept it from crystallising. It was chosen from several such quenches for a clean gap and a weak field in the channel, in r²SCAN. r²SCAN made and undid 12 defects in it, to let it settle, and relaxed its atoms and its period. A real interface has many local structures, and this is only one model.", "method": "XPS binding energies by ΔSCF in VASP 6.6.1, with plane waves to 420 eV and PAW potentials, in the screened hybrid HSE06, the meta-GGA r²SCAN and the GGA PBEsol, each self-consistent. A binding energy is the total energy with one core electron taken from one atom, less the ground state's, with the atoms held. The valence electrons relax about the hole. The hole is spherical and has no spin, and the other core electrons are frozen, so there are no multiplets, spin–orbit splittings, satellites or widths. The structures were relaxed beforehand in our DFT code's HSE06. The runs have the one k-point (¼, ¼, ¼). The electron leaves the cell, and the hole's periodic images are removed by this study's own solution of Komsa and Pasquarello's model, with the layers' calculated optical permittivities. That leaves a lone hole at its nearest interface, with the thick layer on each side going on for ever, and with any layer of under 8.5 Å between them as it is. No layer has free carriers. The defect has the lowest form that a search found near its site, from starts that were built by rule or proposed by learned potentials. It's named as it was built, and its bonds show what it became. Only a few of the added and near atoms have a hole. Most near ones were picked for a bond to an added atom or for the largest change of their potential in our DFT code, so they aren't typical. Each charge has the spin that a search for lower electronic states found in our DFT code, and keeps it with the hole. Of the charges that stayed at the defect, those given are up to three that HSE06 has lowest as the Fermi level crosses the gap of Ge, with the one at its top, and the neutral one of a bare O vacancy. None under −4 was tried, and those over +4 only for some impurities and added protons. The defect's own images are removed by that model too, with static permittivities, and its cell is lined up with the clean stack at the far atoms. The PAW files are Ge_d_GW, H, Hf_sv_GW and O. VASP's warning from BRMIX comes once, as a charged cell's run starts from neutral atoms' densities, and is harmless there. Where mixing didn't settle, a run went on by direct minimisation, and any error from FEXCP is that first try's.", "known_errors": "Against measurements, this study's HSE06 values (r²SCAN's at metals) were off on average by 0.32 eV (28.4%) in 55 shifts of atoms at interfaces or defects (with the right sign in 50 of the 51 of 0.3 eV or more), 0.33 eV (12.1%) in 16 shifts between layers (with the right sign in 16 of the 16 of 0.3 eV or more) and 0.42 eV (42% of a typical shift of 1 eV) in 38 lines counted from another element's or from a metal's Fermi level. Our marks are 25% with nine right signs in ten for each of the first two groups, and 0.5 eV for the third. By those, the first misses. Without GeO₂'s values, whose miss led us to change Ge's PAW file, the first group was 0.29 eV (26.6%) off, and the first misses. 49 more measured values have no calculated one. A measured peak's assignment to a bonding is itself often inferred, and some were measured on another shell, as Ga's and Ge's 3d. Of the shifts in the first two groups, Ge's 5 were 0.70 eV (39%) off, too small; O's 12 were 0.50 eV (32.1%) off. As a test of the frozen core, HSE06's shifts between gas molecules were set against all-electron ΔSCF in PySCF: Ge 2p was, on average over 4 shifts, 0.04 eV (1%) too large; O 1s was, on average over 15 shifts, 0.02 eV (1%) off. In r²SCAN, a cell of twice the area moved six shifts in three clean stacks by up to 0.04 eV (4% of a shift of 1 eV), and a 4 × 4 mesh of k-points by up to 0.01. A shift between two layers includes this model's interface dipole. Its error can only be judged from the band offsets, which have the functional's own error too. In our DFT code's HSE06 its barrier for holes from Ge into amorphous HfO₂, as a mean over its interfaces, is 0.86 eV (32%) under the median of 6 laboratories' measurements, which span 0.6 eV. Over this study's defects the size checks average 0.02, 0.03 and 0.07 eV at charges 0, ±1 and ±2 (about 9, 3 and 6% of the initial-state changes), though far-reaching forms have none. At ±3 and ±4, where few have one, the correction for the defect's images averages 0.4 eV (25%). No higher charge has one, so those are the least sure. ", "conventions": "A shift is positive where the binding energy is higher, and counts from a layer's mean line in the clean stack: Ge 2p from that of the Ge and O 1s from that of the amorphous HfO₂. A mean line is that of the layer's regular inner atoms, with their mean initial state and the mean screening of up to three of them. A shift's initial-state part is that of the core's Kohn–Sham level in the ground state, and its final-state part is the rest, which comes from how the hole is screened. Each binding energy is calculated as a difference from the same line in a gas, and put on an absolute scale by the measured O 1s at 539.9 eV in H₂O (as given in Huang, J. Chem. Theory Comput., 20, 7990, 2024). A shift uses no measured value. The valence edge of Ge is its bulk's, at the layer's middle in the clean stack, in each functional's own bands, and a crystal's includes spin–orbit coupling. Its distance from this cell's last filled level is our DFT code's, with r²SCAN's for PBEsol. A measurement from the Fermi level is higher by that level's height over the edge. An IAO charge is an atom's charge in our DFT code's intrinsic atomic orbitals, in HSE06, without the hole. Atoms keep their numbers in the clean stack. A depth counts from the plane that divides two layers, which an interface's own atoms can lie on either side of. Interface 1 is the upper (001) face of Ge under HfO₂. Interface 2 is the lower (001) face of Ge under HfO₂. Added atoms follow the last. A change is an atom's binding energy with the defect, less its own in the clean stack. Places in Å count from the defect's centre, with z across the layers. A size check is what a cell of twice the area, relaxed again, would add to a line's initial-state part, going by the potential at that atom in our DFT code's HSE06. The values don't include it.", "mean_lines_of_the_clean_stack": [{"line": "Ge 2p", "layer": "Ge", "inner_atoms": 56, "of_which_a_hole_counts_in_the_mean": 1, "shift_eV": "the zero", "Ge 2p binding energy from the valence edge of Ge, less that of gaseous GeH₄ from the vacuum, eV": {"HSE06": -7.51, "r²SCAN": -7.42, "PBEsol": -7.19}, "standard_deviation_of_their_initial_state_shifts_in_PBEsol_eV": 0.07, "slope_of_the_layer's_initial_state_shifts_along_z_in_PBEsol_eV_per_nm": -0.14, "part of the line that is screening by the other layers, in the continuum model, eV": 0.02}, {"line": "O 1s", "layer": "amorphous HfO₂", "inner_atoms": 52, "of_which_a_hole_counts_in_the_mean": 3, "shift_eV": "the zero", "O 1s binding energy from the valence edge of Ge, eV": {"HSE06": 529.29, "r²SCAN": 529.55, "PBEsol": 529.93}, "standard_deviation_of_their_initial_state_shifts_in_PBEsol_eV": 0.22, "slope_of_the_layer's_initial_state_shifts_along_z_in_PBEsol_eV_per_nm": 0.1, "part of the line that is screening by the other layers, in the continuum model, eV": -0.09}], "the_same_atoms_in_the_clean_stack": [{"atom": "Ge5", "place": "0.7 Å into the Ge from interface 2", "bonds_angstrom": {"H107": 1.541, "Ge10": 2.434, "Ge13": 2.444, "Ge4": 2.533}, "iao_charge": 0.05, "Ge 2p shift, eV": {"HSE06": 0.0, "r²SCAN": 0.01, "PBEsol": -0.02}, "parts_of_PBEsol's_shift_eV": {"initial_state": -0.09, "final_state": 0.07}}, {"atom": "O106", "place": "0.9 Å into the amorphous HfO₂ from interface 2", "bonds_angstrom": {"Ge4": 1.715, "Hf149": 2.023}, "bond_angles_degrees": [163], "iao_charge": -0.81, "O 1s shift, eV": {"HSE06": -0.17, "r²SCAN": -0.15, "PBEsol": -0.19}, "parts_of_PBEsol's_shift_eV": {"initial_state": 0.23, "final_state": -0.42}}], "with_the_defect": [{"charge": "−1", "net_spin_moment_mu_B": 0, "Fermi levels at which our DFT code's HSE06 has it lowest of the charges that stayed at the defect, in eV over the valence edge of Ge where that layer comes nearest, in a gap of 0.67 eV": [0.0, 0.67], "place": "0.2 Å into the Ge from interface 2", "atoms_with_a_hole": [{"atom": "Ge5", "which": "0.0 Å from the defect's centre", "place": "0.2 Å into the Ge from interface 2", "bonds_angstrom": {"Ge10": 2.511, "Ge13": 2.515, "Ge4": 2.609}, "bond_angles_degrees": [91, 94, 95], "iao_charge": -0.16, "Ge 2p shift, eV": {"HSE06": -0.92, "r²SCAN": -0.91, "PBEsol": -0.79}, "parts_of_PBEsol's_shift_eV": {"initial_state": -0.82, "final_state": 0.03}, "change_eV": {"HSE06": -0.92, "r²SCAN": -0.92, "PBEsol": -0.77}, "parts_of_PBEsol's_change_eV": {"initial_state": -0.72, "final_state": -0.05}, "size_check_eV": 0.01}, {"atom": "O106", "which": "3.7 Å from the defect's centre", "place": "0.8 Å into the amorphous HfO₂ from interface 2", "bonds_angstrom": {"Ge4": 1.732, "Hf149": 1.998}, "bond_angles_degrees": [171], "iao_charge": -0.81, "O 1s shift, eV": {"HSE06": -0.51, "r²SCAN": -0.47, "PBEsol": -0.47}, "parts_of_PBEsol's_shift_eV": {"initial_state": -0.03, "final_state": -0.44}, "change_eV": {"HSE06": -0.34, "r²SCAN": -0.32, "PBEsol": -0.28}, "parts_of_PBEsol's_change_eV": {"initial_state": -0.26, "final_state": -0.02}, "size_check_eV": 0.0}], "near_atoms_angstrom": {"Ge5": [0.0, 0.0, 0.0], "Ge10": [-0.99, -1.62, 1.64], "Ge13": [1.54, 0.91, 1.77], "Ge4": [-1.86, 1.79, 0.39], "O106": [-2.65, 2.29, -1.07], "Ge8": [2.83, 2.37, 0.33], "O101": [1.49, 3.39, -0.4], "O121": [1.47, -1.07, -3.29], "Hf199": [2.97, -0.26, -2.35], "O110": [3.4, 1.45, -1.07], "O111": [-0.35, 2.06, -3.27], "O206": [-2.11, -1.3, -3.1], "Ge2": [-2.56, -3.03, 0.4], "O108": [3.27, -2.1, -1.02], "Ge18": [-2.47, -0.44, 3.21], "Ge23": [0.36, 2.47, 3.23], "O102": [-3.64, -1.81, -0.41]}, "PBEsol's initial-state changes of the near atoms' lines, with no hole, eV": {"Ge5 2p": -0.72, "Ge10 2p": -0.33, "Ge13 2p": -0.37, "Ge4 2p": -0.4, "O106 1s": -0.26, "Ge8 2p": -0.24, "O101 1s": -0.19, "O121 1s": -0.08, "Hf199 4f": -0.02, "O110 1s": -0.17, "O111 1s": -0.07, "O206 1s": -0.07, "Ge2 2p": -0.23, "O108 1s": -0.11, "Ge18 2p": -0.24, "Ge23 2p": -0.25, "O102 1s": -0.17}}], "agreement_of_the_functionals_on_the_changes": {"margin": 0.1, "all methods": {"on_each_atom's_sign": {"agree": 2, "disagree": 0}, "on_each_pair's_order": {"agree": 1, "disagree": 0}}, "r²SCAN against HSE06": {"on_each_atom's_sign": {"agree": 2, "disagree": 0}, "on_each_pair's_order": {"agree": 1, "disagree": 0}, "mean_difference": 0.01, "mean_absolute_difference_as_percent_of_the_mean_size": 1.6, "mean_absolute_difference_in_changes_between_atoms_as_percent_of_their_mean_size": 3.4}, "PBEsol against HSE06": {"on_each_atom's_sign": {"agree": 2, "disagree": 0}, "on_each_pair's_order": {"agree": 1, "disagree": 0}, "mean_difference": 0.105, "mean_absolute_difference_as_percent_of_the_mean_size": 16.7, "mean_absolute_difference_in_changes_between_atoms_as_percent_of_their_mean_size": 15.5}}, "median minutes for one hole on 32 CPUs, with each functional starting from the last one's orbitals": {"PBEsol": 9.3, "r²SCAN": 10.6, "HSE06": 59.8}, "run_times": ["single points of the ground state in VASP, in PBEsol, then r²SCAN, then HSE06, 2 runs (214 to 215 atoms): 5,468 to 6,253 s each on 32 vCPUs (AMD EPYC, Intel Xeon).", "single points with a core hole in VASP, in PBEsol, then r²SCAN, then HSE06, 8 runs (214 to 215 atoms): 3,241 to 6,559 s each on 32 vCPUs (AMD EPYC, Intel Xeon)."]}